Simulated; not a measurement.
{"formula": "BaCa3Pd8", "space_group": "P3m1", "property": "relaxed structure and formation energy", "method": {"name": "r²SCAN", "program": "dft", "known_error": "On alloys and other crystals with few anions or none in our tests, it missed measured formation enthalpies by 0.05 eV per atom and volumes by 1.5% on average. Its competing phases and elements may have used any of our builds. Put on one zero, their energies agreed within 0.13 meV per atom in nine of ten, but about one magnetic run in fifty ended in another state."}, "notes": ["A learned potential took the relaxation's first steps, and DFT finished it. No distortion of lower symmetry was looked for, except any that an order of spins or orbitals brings, so the crystal may be unstable against one.", "The hull is built from a list of measured and predicted phases of these elements, in the same method. Most of those were relaxed by a learned potential and then loosely by DFT, which in a few left the potential's cell as it was.", "In our tests the cohesive energies of 22 transition metals missed by 0.4 eV per atom on average, and a compound carries its elements' errors in proportion.", "The states at the Fermi level are averaged over about 0.1 eV.", "A label such as Ca1 counts that element's sites, in the structure's order.", "The formation energy is relative to bcc Ba, fcc Ca and fcc Pd (ferromagnetic in r²SCAN, unlike the real metal; the moments lower that metal by about 10 meV per Pd atom).", "Our list of phases has no other structure of this formula, so none was compared."], "values": {"formation_energy_eV_per_atom": -0.645, "energy_above_hull_meV_per_atom": 54, "cohesive_energy_eV_per_atom": 4.07, "band_gap_eV": 0.0, "states_at_fermi_level_per_eV_per_atom": 0.26, "unenhanced_sommerfeld_coefficient_mJ_per_K2_per_mol_of_atoms": 0.62, "density_g_per_cm3": 7.84, "volume_Å3_per_atom": 19.57, "magnetic_order": "none", "dimensions_of_bonding": 3, "is_polar": true, "nearest_neighbours_Å": {"Pd–Pd": 2.71, "Ca–Pd": 3.16, "Ba–Pd": 3.22}, "neighbours": {"Ba": "12 Pd (6 at 3.22, 3 at 3.23 and 3 at 3.32 Å) and 4 Ca (1 at 3.34 and 3 at 3.41 Å)", "Ca1": "12 Pd (3 at 3.18, 6 at 3.20 and 3 at 3.21 Å), 1 Ba at 3.34 Å and 3 Ca at 3.35 Å", "Ca2": "12 Pd (3 at 3.16, 6 at 3.20 and 3 at 3.21 Å) and 4 Ca (1 at 3.30 and 3 at 3.35 Å)", "Ca3": "12 Pd (6 at 3.20, 3 at 3.23 and 3 at 3.36 Å), 1 Ca at 3.30 Å and 3 Ba at 3.41 Å", "Pd1": "6 Pd at 2.72 Å and 6 Ca at 3.21 Å [icosahedron]", "Pd2": "6 Pd (3 at 2.78 and 3 at 2.83 Å), 3 Ca at 3.23 Å and 3 Ba at 3.23 Å [icosahedron]", "Pd3": "6 Pd at 2.71 to 2.83 Å, 4 Ca (1 at 3.16, 2 at 3.20 and 1 at 3.36 Å) and 2 Ba at 3.22 Å [icosahedron]", "Pd4": "6 Pd (3 at 2.72, 2 at 2.76 and 1 at 2.78 Å), 5 Ca (1 at 3.18 and 4 at 3.20 Å) and 1 Ba at 3.32 Å [icosahedron]"}, "lowest_mixture_of_other_formulas": [{"formula": "CaPd2", "space_group": "Fd-3m", "share_of_atoms": 0.75, "formation_energy_eV_per_atom": -0.716, "structure_is_from": "the Materials Project"}, {"formula": "BaPd2", "space_group": "Fd-3m", "share_of_atoms": 0.25, "formation_energy_eV_per_atom": -0.648, "structure_is_from": "the Materials Project"}], "energy_above_that_mixture_meV_per_atom": 54}, "structure": {"cell": {"a": 5.48, "c": 9.03}, "sites": [["Ba", "1a", 0, 0, 0], ["Ca", "1a", 0, 0, 0.3701], ["Ca", "1b", "1/3", "2/3", 0.4924], ["Ca", "1b", "1/3", "2/3", 0.8581], ["Pd", "1c", "2/3", "1/3", 0.4318], ["Pd", "1c", "2/3", "1/3", 0.9287], ["Pd", "3d", 0.4983, 0.5017, 0.1879], ["Pd", "3d", 0.8346, 0.1654, 0.6759]], "relaxed_in": "r²SCAN", "before_relaxation": {"source": "a calculated one from the Alexandria database", "space_group": "P3m1", "cell": {"a": 5.536, "c": 9.107}, "sites": [["Ba", "1a", 0, 0, 0], ["Ca", "1a", 0, 0, 0.3725], ["Ca", "1b", "1/3", "2/3", 0.4928], ["Ca", "1b", "1/3", "2/3", 0.8591], ["Pd", "1c", "2/3", "1/3", 0.4327], ["Pd", "1c", "2/3", "1/3", 0.9296], ["Pd", "3d", 0.4981, 0.5019, 0.1891], ["Pd", "3d", 0.8347, 0.1653, 0.6767]]}}, "notes_on_the_results": {"notes": ["No lower state came from starting with parallel spins."]}, "run_times": {"relaxation_and_ground_state": ["The learned potential PET-MAD, first guess at the structure, which DFT may not use (12 atoms): 11 s on 4 vCPUs (AMD EPYC).", "r²SCAN single point, 5 runs (12 atoms): from 23 s (196 k-points, light settings) to 63 s (450 k-points) on 4 vCPUs (Intel Xeon), summing to 3.6 min.", "r²SCAN relaxation (12 atoms, 196 k-points, 4 steps): 16 s on 16 vCPUs (Intel Xeon).", "r²SCAN single point with band energies (12 atoms, 243 k-points, bands at 139 k-points): 27 s on 16 vCPUs (Intel Xeon).", "Together these used 26 vCPU-minutes."]}}